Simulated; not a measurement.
{"formula": "KBiW2O8", "space_group": "C2/c", "property": "band gap under pressure", "method": {"name": "r²SCAN, from cells of slightly less and more volume with the shape and atoms relaxed, at 0 K", "program": "dft", "known_error": "In our tests of r²SCAN on nine mostly stiff crystals without moments, the gap's dE/d ln V was on average 1.0 eV from the measured one and its dE/dP 7 meV per GPa, though a soft crystal's error per GPa can be many times that."}, "notes": ["The slopes leave out spin–orbit coupling, which can change them.", "The remaining notes are on the crystal's structure and ground state.", "With spin–orbit coupling a gap in r²SCAN is usually too narrow, so it needn't be nearer the real one than the gap without."], "structure": {"cell": {"a": 10.845, "b": 10.626, "c": 7.624, "beta": 131.11}, "sites": [["K", "4e", 0, 0.2053, 0.25], ["Bi", "4e", 0, 0.777, 0.25], ["W", "8f", 0.1945, 0.5007, 0.7342], ["O", "8f", 0.0214, 0.3941, 0.9741], ["O", "8f", 0.1301, 0.0817, 0.6863], ["O", "8f", 0.1903, 0.4308, 0.4432], ["O", "8f", 0.2244, 0.1547, 0.1341]], "relaxed_in": "r²SCAN", "starting_structure": "a calculated one from the Materials Project"}, "values": {"gap_slope_with_pressure_meV_per_GPa": -54.6, "gap_slope_with_log_volume_eV": 4.79, "least_direct_gap_slope_with_log_volume_eV": 4.36, "hydrostatic_bulk_modulus_GPa": 87.9}, "ground_state": {"method": "r²SCAN", "program": "dft", "energy_above_hull_meV_per_atom": 0, "band_gap_eV": 3.1, "band_gap_with_spin_orbit_eV": 2.84, "magnetic_order": "none"}, "notes_on_the_results": {"notes": ["With 2% less and more volume (steps of 0.02 in ln V), and the shape and atoms relaxed, the pressure changes by +1.90 and −1.61 GPa, which is a bulk modulus of 87.9 GPa. Each 1% of volume changes a by 0.45%, b by 0.36% and c by 0.40%, and the angles too.", "The r²SCAN gap changes by −99 meV when squeezed and by +93 meV when stretched, so dE/d ln V is 4.79 eV and dE/dP is −54.6 meV per GPa.", "The least direct gap changes by −91 meV when squeezed and by +84 meV when stretched, so its dE/d ln V is 4.36 eV and its dE/dP is −49.7 meV per GPa.", "The remaining notes are on the crystal's structure and ground state.", "Without spin–orbit coupling, a wide gap in r²SCAN of an oxide of Bi is typically within about 10% of the measured edge of absorption."]}, "run_times": {"this_property": ["r²SCAN relaxation in a fixed cell, 7 runs (24 atoms, 5×5×5 k-mesh): from 23 s (4 steps) to 41 s (8 steps) on 16 vCPUs (AMD EPYC), summing to 3.9 min.", "r²SCAN single point with band energies, 3 runs (24 atoms, 3×3×3 k-mesh, bands at 51 k-points): 10 to 12 s each on 16 vCPUs (AMD EPYC), summing to 34 s.", "Together these used 72 vCPU-minutes."]}}